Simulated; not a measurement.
{"formula": "Sr5Mo2P7", "space_group": "P-1", "property": "Bader charges", "method": {"name": "r²SCAN+rVV10, with Bader's analysis of the density", "program": "our DFT code", "known_error": "In our tests on over 100 crystals, our DFT code's and VASP's mean charges of an element differed by 0.01 e in the median, and by about 0.3 e at most, in perchlorates, where our DFT code's match a calculation with all the electrons."}, "notes": ["Sites are numbered by element in the order of the structure's list, and are given only where an element's atoms differ by 0.05 e or more.", "A Bader charge is not an oxidation state: in a salt it's usually smaller, and in an alloy it also counts how the atoms share the space.", "Our own script averages the atoms' charges, and gives any maximum of the density on a bond between two like atoms of a non-metal or metalloid to those atoms."], "caution": "The crystal's structure or ground state is in some doubt; see the notes after the results.", "structure": {"cell": {"a": 7.468, "b": 10.514, "c": 10.62, "alpha": 114.59, "beta": 98.94, "gamma": 91.23}, "sites": [["Sr", "2i", 0.0909, 0.2259, 0.0886], ["Sr", "2i", 0.2198, 0.0054, 0.3857], ["Sr", "2i", 0.2267, 0.4062, 0.8431], ["Sr", "2i", 0.3489, 0.5915, 0.3454], ["Sr", "2i", 0.3738, 0.8488, 0.7693], ["Mo", "2i", 0.0757, 0.3656, 0.4772], ["Mo", "2i", 0.3861, 0.7827, 0.0939], ["P", "2i", 0.0792, 0.8071, 0.4983], ["P", "2i", 0.101, 0.5738, 0.6852], ["P", "2i", 0.141, 0.6609, 0.1094], ["P", "2i", 0.2646, 0.9652, 0.0575], ["P", "2i", 0.3409, 0.303, 0.4008], ["P", "2i", 0.421, 0.1331, 0.6963], ["P", "2i", 0.4666, 0.3535, 0.0841]], "relaxed_in": "r²SCAN+rVV10", "starting_structure": "a calculated one from the Alexandria database"}, "values": {"mean_charges_e": {"Sr": 1.46, "Mo": 0.91, "P": -1.3}, "charges_of_unlike_sites_e": {"Mo1": 0.86, "Mo2": 0.95, "P1": -1.31, "P2": -1.16, "P3": -1.3, "P4": -1.38, "P5": -1.36, "P6": -1.28, "P7": -1.34}, "mean_basin_volumes_Å3": {"Sr": 20.1, "Mo": 16.9, "P": 34.0}}, "ground_state": {"method": "r²SCAN+rVV10", "program": "our DFT code", "energy_above_hull_meV_per_atom": 99, "magnetic_order": "none"}, "notes_on_the_results": {"notes": ["The remaining notes are on the crystal's structure and ground state.", "At its size, the gap in r²SCAN+rVV10 is typically 20 to 40% too narrow, by our tests, and can be under half the real one."]}, "run_times": {"this_property": ["Our DFT code, r²SCAN+rVV10 single point with Bader charges (28 atoms, 60 k-points): 39 s on 16 vCPUs (AMD EPYC)."]}}